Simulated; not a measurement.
{"formula": "YbCmO4", "space_group": "R-3m", "property": "orbital make-up of the electronic states", "method": {"name": "r²SCAN, with Löwdin's projections of the states", "program": "our DFT code", "known_error": "In our tests on 61 crystals, our DFT code and VASP agreed within 0.05 eV on a centre and 1 point on a share nine times in ten, but another choice of orbitals often changes a share by 10 to 60% of itself, and typically moves a centre by 0.1 eV, or by 0.3 for an early metal's d and 0.7 for a metal's p."}, "notes": ["Our DFT code projects the states on free atoms' orbitals, made orthogonal by Löwdin's method, and our own script averages over energy, so counts and shares are approximate.", "A shell's centre is the mean energy of the middle 80% of its filled states, over all its element's atoms, and its marks are the means around their 10% and 90% points. Its count includes its share of the bonds, so a formally empty shell has one too.", "What a shell has below the lowest energy that is counted, as in the 2s bands of N, O and F, is left out, so its count can be short.", "Energies are from the Fermi level, and states are counted down to −12 eV. A shell may have gaps between its marks, so its centre is a mean and needn't be a level. Weight in a distant band can pull a mark far out, and the centre too.", "In reality the 5f states of Cm are much changed by spin–orbit coupling and by correlation, which are left out, so their figures are only a rough guide.", "Densities of states are of both spins, and are converged to about 5%, except beside narrow peaks and in dips. Those at the Fermi level are averaged over about 0.1 eV, so beside a steep edge they take in its tail.", "The rest of the states lies in shells that aren't named, such as most elements' outer s, or in no orbital, as between the atoms. Most metals' empty p shells aren't projected on, so their neighbours' counts and shares take in part of that weight.", "The d shells of Yb and Cm are wide enough to take in part of the neighbours' states, so their weight in the filled states and at the Fermi level can be too high.", "These states are calculated without spin–orbit coupling, which would split Yb 4f.", "The remaining notes are on the crystal's structure and ground state.", "Nearly all the compounds of Cm from which the hull is built are copies of like elements' compounds, so a missing competing phase is likelier than usual.", "r²SCAN binds trivalent Yb too weakly, by about 0.6 eV for each Yb atom beyond its usual error, and divalent YbCl₂ by 0.4, in our tests against measurement. It also puts Yb's filled 4f levels too high, which narrows the gap of a compound of divalent Yb or closes it.", "r²SCAN can give a metal moments that are too large, or that the real one lacks, and can choose the wrong order."], "caution": "The crystal's structure or ground state is in some doubt; see the notes after the results.", "values": {"filled_shells": {"Yb 5d": {"electrons_per_atom": 1.1, "centre_eV": -3.23, "lower_mark_eV": -4.4, "upper_mark_eV": -1.4}, "Yb 4f": {"electrons_per_atom": 13.0, "centre_eV": -1.69, "lower_mark_eV": -2.7, "upper_mark_eV": -0.7}, "Cm 6d": {"electrons_per_atom": 1.3, "centre_eV": -3.63, "lower_mark_eV": -4.6, "upper_mark_eV": -1.6}, "Cm 5f": {"electrons_per_atom": 6.8, "centre_eV": -2.11, "lower_mark_eV": -3.4, "upper_mark_eV": -0.9}, "O 2p": {"electrons_per_atom": 4.7, "centre_eV": -2.59, "lower_mark_eV": -4.2, "upper_mark_eV": -0.9}}, "states_at_the_fermi_level_per_eV_per_atom": 0.69, "mean_states_per_eV_per_atom_in_ranges_from_the_fermi_level": {"−1.5 to 0 eV": 1.23, "−0.3 to 0 eV": 0.67, "0 to 0.3 eV": 0.49, "0 to 1.5 eV": 0.33}, "shares_at_the_fermi_level_percent": {"O 2p": 58, "Cm 5f": 25, "Yb 4f": 12, "Yb 5d": 1, "Cm 6d": 1, "the rest": 3}, "states_at_the_fermi_level_per_eV_per_atom_of_its_element": {"Yb 5d": 0.054, "Yb 4f": 0.49, "Cm 6d": 0.029, "Cm 5f": 1.04, "O 2p": 0.6}}, "structure": {"cell": {"a": 3.805, "c": 17.958}, "sites": [["Yb", "3a", 0, 0, 0], ["Cm", "3b", 0, 0, 0.5], ["O", "6c", 0, 0, 0.1269], ["O", "6c", 0, 0, 0.3767]], "relaxed_in": "r²SCAN", "starting_structure": "a guess, made by putting other elements into another crystal's structure, with its cell estimated from like compounds, by learned potentials and a fit to DFT's volumes"}, "ground_state": {"method": "r²SCAN", "program": "our DFT code", "energy_above_hull_meV_per_atom": 64, "magnetic_order": "ferrimagnetic"}, "notes_on_the_results": {"notes": ["Within 1.5 eV of the Fermi level the density of states, per eV and atom and averaged over about 0.1 eV, is highest (2.42) at the lower end of that range. Within 1.5 eV of the Fermi level it is lowest (0.010) at the upper end of that range.", "The remaining notes are on the crystal's structure and ground state.", "One compound that might be among its lowest competing phases, Yb₆Cm₃O₁₇ (structure by analogy, space group C2, with 26 atoms in its primitive cell), went uncalculated, so the energy above the hull may be too low.", "With an open 4f shell on Yb, the crystal may really have a gap: in our tests r²SCAN left none in NaYbS₂, to which HSE06 gave 2.2 eV."]}, "run_times": {"this_property": ["Our DFT code, r²SCAN single point with density of states (6 atoms, 11×11×11 k-mesh, 20×20×20 k-mesh for the density of states, spin-polarised): 73 s on 16 vCPUs (Intel Xeon)."]}}